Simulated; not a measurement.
{"formula": "La2Mg3Co2Al", "space_group": "Cm", "property": "plasma frequency and Fermi velocity", "method": {"name": "r²SCAN", "program": "The DFT code and BoltzTraP2 26.3.1", "known_error": "In our tests on 28 metals, its plasma frequencies missed the measured ones by 13% in the median and were mostly too high, most of all in the magnets Fe and FeSn, at 1.7 and 2.6 times the measured."}, "notes": ["BoltzTraP2 interpolated the bands from 357 irreducible k-points. The sums over the Fermi surface are at 300 K, without spin–orbit coupling. The plasma frequency is Drude's, unscreened. All electrons are taken to have one mean free path λ, which isn't calculated. Correlations that make electrons heavier are left out.", "The remaining notes are on the crystal's structure and ground state.", "r²SCAN puts the magnetic metals Cr, Fe and Co too low in energy beside many of their compounds, so one that has been made can seem unstable, most of all where that element is among its competing phases."], "caution": "The crystal's structure or ground state is in some doubt; see the notes after the results.", "values": {"plasma_frequency_eV": 3.04, "rms_fermi_velocity_1e5_m_per_s": 3.47, "resistivity_times_mean_free_path_1e-16_ohm_m2": 19.7, "lowest_plasma_frequency_eV": 2.62, "highest_plasma_frequency_eV": 3.6, "resistivity_times_mean_free_path_along_best_axis_1e-16_ohm_m2": 14.2, "resistivity_times_mean_free_path_along_worst_axis_1e-16_ohm_m2": 27.3}, "structure": {"cell": {"a": 9.884, "b": 4.481, "c": 7.66, "beta": 90.4}, "sites": [["La", "2a", 0, 0, 0], ["La", "2a", 0.0813, 0, 0.5146], ["Mg", "2a", 0.3765, 0, 0.3059], ["Mg", "2a", 0.379, 0, 0.7083], ["Mg", "2a", 0.7037, 0, 0.2001], ["Co", "2a", 0.2258, 0, 0.9844], ["Co", "2a", 0.8496, 0, 0.5238], ["Al", "2a", 0.7068, 0, 0.8099]], "relaxed_in": "r²SCAN", "starting_structure": "a calculated one from the Open Quantum Materials Database"}, "ground_state": {"method": "r²SCAN", "program": "dft", "energy_above_hull_meV_per_atom": 122, "magnetic_order": "none", "kind_of_order_is_decided_in_this_method": false}, "notes_on_the_results": {"notes": ["The plasma frequency is 3.60 eV along b, 2.81 at 23° from c and 2.62 at 15° from [101], with a root mean square of 3.04. On their own k-mesh, these sums have 0.62 states per eV and atom at the Fermi level.", "The resistivity times λ is 14.2 × 10⁻¹⁶ Ω m² along b, 22.1 at 19° from a and 27.3 at 19° from the normal to the ab plane, with a harmonic mean of 19.7.", "The remaining notes are on the crystal's structure and ground state.", "A rougher run with a net moment of 1 μB held in the primitive cell lay 10.9 meV per atom lower, so a state with moments probably lies lower."]}, "run_times": {"this_property": ["r²SCAN single point with band energies, 3 runs (8 atoms, 288 k-points): from 16 s (bands at 124 k-points) to 23 s (bands at 320 k-points) on 16 vCPUs (Intel Xeon), summing to 58 s.", "BoltzTraP2, band interpolation and Boltzmann transport, 2 runs (8 atoms): 3 s (4 bands, 124 irreducible k-points) and 3 s (5 bands, 357 irreducible k-points) on 4 vCPUs (Intel Xeon).", "Together these used 16 vCPU-minutes."]}}